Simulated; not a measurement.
{"formula": "Ba2LaGaSe5", "space_group": "Cmc2_1", "property": "refractive index and optical absorption", "method": {"name": "r²SCAN+rVV10 by independent particles, moved to HSE06's gap, without excitons, local fields, phonons or spin–orbit coupling", "program": "dft", "known_error": "In our tests on 54 crystals with direct gaps over 1.2 eV, it missed the refractive index measured below the gap by 3% on average, while Abbe numbers were about a quarter too high, and absorption near the edge was often only half the measured."}, "notes": ["r²SCAN+rVV10 misplaces the f levels of La, so the transitions from or to them are unreliable.", "The onsets share the error of HSE06's gap. In our tests on 150 semiconductors to which it gave 1 to 4 eV, HSE06 missed the measured gap by 0.3 eV on average, and was up to about 1 eV too narrow in ionic ones.", "The remaining notes are on the crystal's structure and ground state.", "The gap in r²SCAN+rVV10 is typically 20 to 30% too narrow, by our tests."], "caution": "Some of these results are doubtful; see the notes after them.", "structure": {"cell": {"a": 4.285, "b": 18.936, "c": 13.461}, "sites": [["Ba", "4a", 0, 0.1187, 0], ["Ba", "4a", 0, 0.1243, 0.3495], ["La", "4a", 0, 0.1984, 0.6552], ["Ga", "4a", 0, 0.4457, 0.2691], ["Se", "4a", 0, 0.0322, 0.6711], ["Se", "4a", 0, 0.2987, 0.006], ["Se", "4a", 0, 0.3201, 0.3156], ["Se", "4a", 0, 0.3503, 0.6738], ["Se", "4a", 0, 0.4957, 0.9228]], "relaxed_in": "r²SCAN+rVV10", "starting_structure": "a guess, made by putting other elements into a known structure and scaling its cell"}, "values": {"refractive_index_at_long_wavelengths": 2.44, "electronic_permittivity": 5.94, "refractive_index_at_589_nm": 2.66, "refractive_index_at_589_nm_by_polarisation": {"along a": 2.7, "along b": 2.57, "along c": 2.72}, "birefringence_at_long_wavelengths": 0.073, "birefringence_at_589_nm": 0.148, "abbe_number": null, "onset_of_direct_absorption_at_1_per_μm_eV": 1.93, "onset_above_band_gap_eV": 0.17, "onset_of_direct_absorption_at_10_per_μm_eV": 3.61, "direct_absorption_at_589_nm_per_μm": 2.2, "efficiency_of_an_ideal_solar_cell_0.5_μm_thick_by_direct_absorption_percent": 22.1}, "ground_state": {"method": "r²SCAN+rVV10", "program": "dft", "energy_above_hull_meV_per_atom": 28, "magnetic_order": "none"}, "notes_on_the_results": {"notes": ["Every transition is moved up by 0.50 eV, which makes the least direct gap 1.76 eV, as in HSE06. That is also its band gap.", "The transition across r²SCAN+rVV10's least direct gap, at Γ, is weak: its Kane energy 2|p|²/m is 0.61 eV, as a mean over polarisations (0.00 along a, 1.8 along b and 0.00 along c). The first transition at that point whose mean Kane energy is 1 eV or more lies 1.64 eV higher.", "Some polarisation reaches 1 per μm at 1.82 eV, and at 2.02 eV all of them do, a spread of 0.21 eV. By axis, it is first reached at 1.93 eV along a, 1.82 eV along b and 2.02 eV along c.", "Up to 9 eV, the mean ε₂, smoothed by 0.1 eV, has peaks of 1.0 at 2.8 eV, 8.0 at 4.8 eV and 9.8 at 6.7 eV.", "Light of 589 nm lies above the direct gap, so the index there is the real part of a complex one, which we haven't tested and which can change fast with the wavelength. The mean index rises by 0.0470 from 656 to 486 nm, for an Abbe number of 35.3, which doesn't count, since the crystal absorbs at or near those wavelengths.", "Sunlight (AM1.5G) offers 20.7 mA/cm² above the band gap of 1.76 eV, of which a film 500 nm thick on a mirror, with no reflection at its front, absorbs 16.5. With only the radiative loss of a perfect absorber with that gap, a film's efficiency would be 22.1%.", "Spin–orbit coupling, which is left out, narrows the band gap by 0.08 eV, and may move the onsets by as much.", "The remaining notes are on the crystal's structure and ground state.", "The crystal's relaxation moved far from the starting structure.", "The crystal lies 28 meV per atom above another structure of this formula, one from OQMD in space group Pnma."]}, "run_times": {"this_property": ["HSE06 single point with band energies (18 atoms, 24 k-points, bands at 2 k-points): 52 s on 32 vCPUs (Intel Xeon).", "r²SCAN+rVV10 single point with independent-particle optics (18 atoms, 40 k-points, 20-point k-mesh for the optics, 264 bands, k·p interpolation between the k-points): 5.1 min on 4 vCPUs (Intel Xeon).", "r²SCAN+rVV10 single point with independent-particle optics (18 atoms, 40 k-points, 1 k-point for the optics, 73 empty bands): 2.9 min on 4 vCPUs (Intel Xeon).", "Together these used 60 vCPU-minutes."]}}